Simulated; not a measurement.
{"title": "A matched pair for the selective deposition of Ru: Ru(EtCp)₂, with BuPO₃H₂ as the inhibitor, on W(110) and on SiOCH", "precursor": "Ru(EtCp)₂ [bis(ethylcyclopentadienyl)ruthenium]", "inhibitor": "BuPO₃H₂ [butylphosphonic acid]", "co-reactant": "H₂ [hydrogen]", "series": ["Selective deposition: Ru(EtCp)₂ [bis(ethylcyclopentadienyl)ruthenium], after BuPO₃H₂ [butylphosphonic acid], on two surfaces. The first is each member in turn, and the second is methylated amorphous SiO₂ (a model of SiOCH), with 2.8 Si–CH₃ and 1.4 OH per nm²", "Selective deposition: Ru(EtCp)₂ [bis(ethylcyclopentadienyl)ruthenium], after each inhibitor, on two surfaces. The first is bare W(110), and the second is methylated amorphous SiO₂ (a model of SiOCH), with 2.8 Si–CH₃ and 1.4 OH per nm²"], "method": "Plane-wave PAW DFT, on periodic slabs. Learned potentials quenched any glass and proposed the poses and paths, and r²SCAN+rVV10 refined the lowest, so it gives the structures, bond lengths and charges. The other functionals' energies are single points on those structures, with hybrids only where the slab has a gap. A lower pose or path may exist, and only a few sorts of first reaction were searched. On a layer those were up to three sorts at what is left of the surface, and one attack on the inhibitor.", "known_errors": "Such calculations failed our test of whether they predict a measured selectivity. A kinetic rule, which we fixed beforehand, turned their energies into a call of growth on one surface, on the other, or with no selectivity. It was right for 22 of 50 published cases (44%), where always saying “no selectivity” is right for 25. Of the 25 selective cases it got 6 and had 3 backwards, and it called 9 of the other 25 selective. Where all the functionals agreed it was right for 19 of 38. On 24 further cases it got 11, as does that same guess. This tests the slabs, the energies and that rule together, and says nothing of any one energy's accuracy. The simpler comparisons of rates that are given here weren't tested themselves, and neither they nor the methods' agreement should be read as a forecast of whether or where a film grows. Each surface is one small, ideal patch, which is taken to stay as it is. A rate is that of the most reactive site that was found, however scarce, so a face with few such sites can seem as reactive as one with many. Steps, grain boundaries, dirt, later reactions, the precursor's decomposition in the gas and the growth of nuclei are left out, so a ratio of first steps' rates isn't a film's selectivity. This method's transition states missed our check against measurements: r²SCAN+rVV10 put 18 of 19, mostly of small molecules on silicon and metals, lower against the gas than experiments do, and was off by 0.38 eV on average (76% of their mean size, or 3.7 decades in a rate at 250 °C), and rev-vdW-DF2 by 0.30 eV (59%). A second check judged r²SCAN+rVV10's mean errors by pass marks that we fixed beforehand. Its measurements are mostly of small molecules, and its desorptions mostly of weakly bound ones, near 200 K. The 55 free-energy barriers to desorption from metals were 22% off, mostly too high, which passes, but is no better than guessing one value for all (rev-vdW-DF2 was 30% off, mostly too low, and misses). Without Au and Ag r²SCAN+rVV10's error is 32%, which would miss. The 31 on bare oxides and graphite were 18% off, which passes (rev-vdW-DF2 was 29% off, and misses). The 20 prefactors of desorption were 1.5 decades off, mostly too high, which only just passes, but is no better than guessing one value for all. The 16 free-energy barriers to a first reaction on metals were 26% off, mostly too low, which misses (rev-vdW-DF2 was 26% off, mostly too low, and misses). The 14 free-energy barriers to a layer's decomposition on metals were 51% off, mostly too high, which misses, and is no better than guessing one value for all (rev-vdW-DF2 was 50% off, and misses). The worst was four times too high, in a perfect layer that left its fragments no free site, and 3 more layers gave no value. The 10 chances that a precursor reacts at a collision were 4.2 decades off, too high in 8, which misses, and is no better than guessing one value for all (rev-vdW-DF2 was 4.0 decades off, too high in 8, and misses). About half of those references are our estimates from the dose that saturates a face, whereas the calculation is for its best site. The 12 chances that H₂ or CH₄ reacts at a collision with a metal were 1.6 decades off, too high in 12, which passes (rev-vdW-DF2 was 1.0 decades off, too high in 10, and passes). The 43 full layers' densities were 27% off, which misses. On metals the outcome was right for 42 of 43 molecules that react on heating, and 18 of 27 that leave whole, which misses. Another 5 of its slowest cases hadn't ended. No rate was checked for a precursor of Mo, Ru or Hf, on a native oxide, or for any precursor on a layer. The SiOCH slab may not be in its lowest form. ", "definitions": "Energies are electronic ones, in eV, with no zero-point term. A binding energy, a top and a reaction energy count from the surface and the molecule apart, and are negative where they lie lower. A reaction's top is its highest saddle, or what stands in for one, and its products may lie higher still. Its barrier is that top above the whole molecule's bound state, as it's given. No barrier was searched between that state and the gas or a path's start, so the desorption barrier is taken as the binding's size. A reaction's values are those of the site where its path was followed, and its product may lie lower at another. A table of the fastest reaction's rates takes each method's own fastest at each temperature. But on a layer each reaction's way in from the gas was followed too, and gives the top where it's the harder step. A layer's loss counts from the intact layer, with any co-reactant apart. It's that of one of the better-held molecules, so a weaker one may go sooner, and the last ones later. A method that has no value for it is given r²SCAN+rVV10's in the fates. Those and the uptakes are a freshly dosed layer's, before any co-reactant. A star marks what is bound to the surface, and ·H a molecule or ligand that has taken up a hydrogen.", "rates": {"about": "Rates are by transition-state theory, from each named method's energies on r²SCAN+rVV10's structures, with a value for each temperature. The spread is the range of the methods' logarithms. rev-vdW-DF2 and optB88-vdW are close kin, so their agreement shows little. Gases are ideal, with their translation, rigid rotation, symmetry number and spin. Calculated vibrations are r²SCAN+rVV10's harmonic ones, of the whole molecule and of the surface's light atoms that it engages. A small imaginary one counts as real, and any under 50 cm⁻¹ is raised to that. Estimated vibrations come from a rule of ours, which turns a gas's rigid motions into soft vibrations and is fitted to calculated ones, so their prefactors are only typical ones. On 919 calculated states, most of them outside that fit, it misses the free energy's thermal part by 12% on average (about 13-fold in a rate at 280 °C), and by far more with bulky ligands, so it's shifted to match a like calculated state where there is one. For a bulky precursor that is bonded or reacting on an insulator's layer, that shift instead comes from fits of ours to how tightly its structure is held, made on about 4,000 calculated states. With each face left out in turn, they miss those states' thermal part by 5% on average (about threefold in a rate at 250 °C). They're less sure in the most crowded states, and at a top that is no saddle. On a conductor's layer the same fits are used, and are less sure, since they were made on insulators. They're corrected there by half of their mean miss on the clean face, for that precursor or else for others. Every site is taken to cover 0.2 nm², to match the calculated one, to ignore its neighbours and to trap each molecule that strikes it while it's empty. Desorption follows from that by detailed balance. “At once” marks a constant over kT/h, about 10¹³ s⁻¹, where this theory fails and no spread is given. A reaction's rate is how fast an unreacted site is converted for good, if that were its only reaction. A product can fall back until its by-product leaves, or until a further step uses it up, which is assumed to take a second. Only the time that a site spends unreacted is counted, so a rate can exceed that step's. A layer's group that leaves as a molecule counts as lost only once it's in the gas. An H atom that splits off an arriving molecule on a metal is assumed not to return. The rate includes the wait for a molecule, so it can't exceed the collisions, and methods that all reach that limit may still differ on the barrier. Tunnelling, other conformers and a weakly bound molecule's free gliding are left out, so the spread isn't the whole error. These are single steps on an ideal face, and not rates of growth.", "celsius": [150, 250, 350], "pressures_Pa": {"precursor": 10, "inhibitor": 100, "co-reactant": 100}}, "surfaces": {"W(110)": {"is": "bare W(110)", "work_function_eV": {"r²SCAN+rVV10": 4.99}}, "SiOCH": {"is": "methylated amorphous SiO₂ (a model of SiOCH), with 2.8 Si–CH₃ and 1.4 OH per nm²", "note": "This is one patch of 1.5 nm² of one glass, whose sites differ from each other and from other patches'. It has strained small rings, and hollows about 5 Å deep. Its methyls are all on top, where a real low-k film also has them inside, and often pores.", "slab's_band_edges_from_the_vacuum_eV": {"r²SCAN+rVV10": {"highest_filled": -7.73, "lowest_empty": -1.43}, "HSE06-D3(BJ)": {"highest_filled": -8.57, "lowest_empty": -1.24}}}}, "precursor_on_the_clean_surfaces": {"W(110)": {"cell": "1.13 nm², 64 atoms before the gas, 3×3 k-points and 510 eV", "doubts": ["Some of these results are doubtful; see the notes after them."], "whole_molecule": {"shortest_distances_Å": {"its Ru to the face's W": 2.47, "its C to the face's W": 2.15}, "its_most_stretched_bond": "Ru–C, by 53%", "bader_charge_of_the_bound_molecule_e": -2.19, "binding_energy_eV": {"r²SCAN+rVV10": -4.36, "rev-vdW-DF2": -3.82, "optB88-vdW": -3.54, "spread": "0.82 eV (19%)"}, "vibrations": "calculated"}, "fastest_reaction_by_r²SCAN+rVV10_at_250_C": {"equation": "Ru(EtCp)₂ → C₁₄H₁₇Ru* + H*, by C–H scission", "doubts": ["Some of these results are doubtful; see the notes after them."], "sort": "scission of one of its C–H bonds", "lengths_at_its_top_Å": {"C–H, parting": 1.49}, "bader_charge_of_the_gas's_atoms_at_its_end_e": -2.66, "vibrations": "calculated", "log10_prefactor_per_second_at_250_C": 13.3, "notes_on_the_results": {"doubts": ["On its path the molecule comes near its periodic image, so the values include that contact."]}}, "other_reactions": [{"equation": "Ru(EtCp)₂ → Ru(EtCp)* + EtCp*", "doubts": ["Some of these results are doubtful; see the notes after them."], "notes_on_the_results": {"doubts": ["At 250 °C its product mostly falls back.", "One of its bonds parts where no saddle was located, so its saddle is that of another stage.", "On its path the molecule comes near its periodic image, so the values include that contact."]}}], "notes_on_the_results": {"doubts": ["The bound molecule comes within 2.7 Å of its periodic image, so its energy includes that contact.", "The bound molecule has a bond far longer than in the gas (Ru–C, by 53%), so it's only loosely called whole. Its binding, and the barriers that count from it, are those of a molecule that has already opened or partly come apart."]}}, "SiOCH": {"whole_molecule": {"shortest_distances_Å": {"its C to the face's H": 2.1}, "bader_charge_of_the_bound_molecule_e": 0.03, "binding_energy_eV": {"r²SCAN+rVV10": -0.84, "rev-vdW-DF2": -0.77, "optB88-vdW": -1.1, "HSE06-D3(BJ)": -0.97, "ωB97M-V": -0.9, "spread": "0.33 eV (39%)"}, "vibrations": "calculated", "desorption": {"log10_prefactor_per_second_at_250_C": 17.3, "log10_rate_constant_per_second": {"r²SCAN+rVV10": [8.6, 10.3, 11.4], "rev-vdW-DF2": [9.3, 10.9, 11.9], "optB88-vdW": [5.5, 7.8, 9.3], "HSE06-D3(BJ)": [7.0, 9.0, 10.3], "ωB97M-V": [7.8, 9.6, 10.8], "spread": [3.8, 3.1, 2.6]}}}, "fastest_reaction_by_r²SCAN+rVV10_at_250_C": {"equation": "O–H* + Ru(EtCp)₂ → O–Ru(EtCp)* + EtCpH", "doubts": ["Some of these results are doubtful; see the notes after them."], "sort": "exchange of its EtCp with the face's O–H", "lengths_at_its_top_Å": {"O–H, parting": 1.24, "H–C, forming": 1.35, "Ru–O, forming": 2.17}, "reaction_energy_with_the_by_product_in_the_gas_eV": {"r²SCAN+rVV10": 1.98, "rev-vdW-DF2": 1.89, "optB88-vdW": 1.57, "HSE06-D3(BJ)": 1.96, "ωB97M-V": 2.02, "spread": "0.45 eV (23%)"}, "desorption_barrier_of_the_by_product_eV": {"r²SCAN+rVV10": 1.73, "rev-vdW-DF2": 1.62, "optB88-vdW": 1.71, "HSE06-D3(BJ)": 1.57, "ωB97M-V": 1.57, "spread": "0.16 eV (9%)"}, "vibrations": "calculated", "log10_prefactor_per_second_at_250_C": 12.2, "notes_on_the_results": {"doubts": ["A stretch of its way has no located saddle, and a higher one may lie there."]}}}}, "inhibitor_on_the_clean_surfaces": {"W(110)": {"cell": "1.13 nm², 64 atoms before the gas, 3×3 k-points and 540 eV", "whole_molecule": {"shortest_distances_Å": {"its O to the face's W": 2.05}, "its_most_stretched_bond": "O–H, by 4%", "bader_charge_of_the_bound_molecule_e": -0.1, "binding_energy_eV": {"r²SCAN+rVV10": -2.02, "rev-vdW-DF2": -1.74, "optB88-vdW": -1.84, "spread": "0.28 eV (14%)"}, "vibrations": "calculated", "desorption": {"log10_prefactor_per_second_at_250_C": 19.5, "log10_rate_constant_per_second": {"r²SCAN+rVV10": [-4.1, 0.4, 3.4], "rev-vdW-DF2": [-0.9, 3.0, 5.6], "optB88-vdW": [-2.0, 2.1, 4.9], "spread": [3.2, 2.6, 2.2]}}}, "fastest_reaction_by_r²SCAN+rVV10_at_250_C": {"equation": "BuPO₃H₂ → O₂P(OH)Bu* + H*, by O–H scission", "doubts": ["Some of these results are doubtful; see the notes after them."], "sort": "scission of its O–H bond", "lengths_at_its_top_Å": {"O–H, parting": 1.14}, "bader_charge_of_the_gas's_atoms_at_its_end_e": -1.26, "vibrations": "calculated", "notes_on_the_results": {"doubts": ["Its reaction energy is that of a lower form of the product, to which no way was calculated."]}}, "other_reactions": [{"equation": "BuPO₃H₂ → C₄H₁₀O₃P* + H*, by C–H scission", "doubts": ["Some of these results are doubtful; see the notes after them."], "notes_on_the_results": {"doubts": ["Its reaction energy is that of a lower form of the product, to which no way was calculated."]}}]}, "SiOCH": {"whole_molecule": {"shortest_distances_Å": {"its O to the face's H": 1.67, "its H to the face's O": 1.85}, "bader_charge_of_the_bound_molecule_e": 0.0, "binding_energy_eV": {"r²SCAN+rVV10": -1.29, "rev-vdW-DF2": -1.19, "optB88-vdW": -1.42, "HSE06-D3(BJ)": -1.35, "ωB97M-V": -1.29, "spread": "0.23 eV (18%)"}, "vibrations": "calculated", "desorption": {"log10_prefactor_per_second_at_250_C": 19.5, "log10_rate_constant_per_second": {"r²SCAN+rVV10": [5.1, 7.9, 9.7], "rev-vdW-DF2": [6.4, 8.9, 10.6], "optB88-vdW": [3.6, 6.6, 8.7], "HSE06-D3(BJ)": [4.4, 7.3, 9.3], "ωB97M-V": [5.1, 7.9, 9.7], "spread": [2.8, 2.3, 1.9]}}}, "fastest_reaction_by_r²SCAN+rVV10_at_250_C": {"equation": "OH* + BuPO₃H₂ → O₂P(OH)Bu* + H₂O", "sort": "condensation of its O–H with the face's O–H group", "lengths_at_its_top_Å": {"O–H, parting": 1.62, "Si–O, parting": 2.16, "H–O, forming": 1.0, "Si–O, forming": 1.68}, "reaction_energy_with_the_by_product_in_the_gas_eV": {"r²SCAN+rVV10": -0.32, "rev-vdW-DF2": -0.29, "optB88-vdW": -0.45, "HSE06-D3(BJ)": -0.42, "ωB97M-V": -0.37, "spread": "0.16 eV (50%)"}, "the_same_with_the_product_settled_to_a_lower_form_which_the_rates_do_not_use_eV": {"r²SCAN+rVV10": -0.58, "rev-vdW-DF2": -0.48, "optB88-vdW": -0.74, "HSE06-D3(BJ)": -0.67, "ωB97M-V": -0.69, "spread": "0.26 eV (45%)"}, "desorption_barrier_of_the_by_product_eV": {"r²SCAN+rVV10": 0.53, "rev-vdW-DF2": 0.46, "optB88-vdW": 0.53, "HSE06-D3(BJ)": 0.48, "ωB97M-V": 0.5, "spread": "0.07 eV (13%)"}, "vibrations": "calculated", "log10_prefactor_per_second_at_250_C": 11.7}, "other_reactions": [{"equation": "BuPO₃H₂ → O₂P(OH)Bu* + H*, by O–H scission, opening one of the face's Si–O bonds", "notes_on_the_results": {"doubts": ["At 250 °C its product mostly falls back.", "A path with a saddle 0.29 eV lower was passed over, for its poorer product or its other stages."]}}]}}, "inhibitor_layers": {"W(110)": {"form": "a layer of PC₄H₁₀O₃ from BuPO₃H₂, held by O–W bonds (BuPO₃H₂ → PC₄H₁₀O₃* + ½ H₂)", "doubts": ["Some of these results are doubtful; see the notes after them."], "molecules_in_the_cell": 8, "molecules_per_nm2": 5.4, "height_Å": 8.8, "bonds_to_the_face": {"O–W": {"for_each_molecule": 2.2, "mean_Å": 2.17}}, "share_of_the_face_hidden_from_above": 1.0, "widest_opening_from_above_Å": 0.1, "widest_opening_with_one_missing_Å": 0.1, "energy_of_adding_the_first_eV": {"r²SCAN+rVV10": -2.98, "rev-vdW-DF2": -2.68, "optB88-vdW": -2.82, "spread": "0.30 eV (10%)"}, "loss_by_heat": {"equation": "PC₄H₁₁O₃* → PC₄H₁₀O₂* + HO*", "doubts": ["An acid's layer on a metal may also decompose by C–H scission, which wasn't searched, and so may go far sooner than this.", "Some of these results are doubtful; see the notes after them."], "vibrations": "estimated", "log10_rate_of_crossing_its_top_per_molecule_per_second": {"rev-vdW-DF2": [6.7, 8.0, 8.9], "optB88-vdW": [5.6, 7.1, 8.1]}, "notes_on_the_results": {"doubts": ["By r²SCAN+rVV10 at 250 °C its product mostly falls back, so its rate of crossing is an upper limit on its decomposing by this path.", "Its top has no imaginary vibration among the atoms that were moved, so it's very flat, or needs more of the face to move.", "In PC₄H₁₁O₃* → PC₄H₁₀O₂* + HO* nothing was followed to the gas. Its products lie where the path ended, which may be far above their lowest places. So the molecule may decompose nearly as fast as it crosses that top."]}}, "loss_by_H₂": {"equation": "C₄H₁₀O₃P* + H₂ → BuPO₃H₂ + H*", "doubts": ["Some of these results are doubtful; see the notes after them."], "note": "In r²SCAN+rVV10 its top is crossed far faster than this, and the rate is set by the escape of what leaves.", "reaction_energy_with_the_by_product_adsorbed_eV": {"r²SCAN+rVV10": 0.96, "rev-vdW-DF2": 0.96, "optB88-vdW": 1.06, "spread": "0.10 eV (10%)"}, "the_same_with_the_product_settled_to_a_lower_form_which_the_rates_do_not_use_eV": {"rev-vdW-DF2": 2.22, "optB88-vdW": 2.64}, "vibrations": "calculated", "notes_on_the_results": {"doubts": ["The layer is crowded, in that its weakest molecule gains 0.5 eV less than a lone one in r²SCAN+rVV10. Any one molecule's loss can relieve that, so a fast loss may only thin the layer."]}}, "notes_on_the_results": {"doubts": ["The program warned of the cell with 8 molecules (density in vacuum).", "The program warned of the cell with 9 molecules (density in vacuum)."]}}, "SiOCH": {"form": "a layer of PC₄H₁₀O₃ from BuPO₃H₂, held by O–Si bonds, in place of some of the face's OH (BuPO₃H₂ + OH* → PC₄H₁₀O₃* + H₂O)", "doubts": ["Some of these results are doubtful; see the notes after them."], "molecules_in_the_cell": 1, "molecules_per_nm2": 0.7, "height_Å": 2.3, "bonds_to_the_face": {"O–Si": {"for_each_molecule": 1.0, "mean_Å": 1.64}}, "share_of_the_face_hidden_from_above": 0.27, "widest_opening_from_above_Å": 8.3, "face's_protons_left_in_the_cell": {"O–H": 1}, "energy_of_adding_the_first_eV": {"r²SCAN+rVV10": -0.58, "rev-vdW-DF2": -0.48, "optB88-vdW": -0.73, "HSE06-D3(BJ)": -0.67, "ωB97M-V": -0.69, "spread": "0.25 eV (43%)"}, "loss_by_H₂": {"equation": "C₄H₁₀O₃P* + H₂ → BuPO₃H₂ + H*", "vibrations": "calculated"}, "notes_on_the_results": {"doubts": ["The layer that we call full hides 27% of the face, not counting the face's own groups, and has an opening 8.3 Å wide. Molecules in another form might fill that."]}}}, "precursor_on_a_full_layer": {"W(110)": {"note": "These take the layer as given, though r²SCAN+rVV10 doesn't show it to stay at 150 or 250 or 350 °C.", "cell": "1.48 nm², with 228 atoms in the slab and its layer, 2×2 k-points and a cutoff of 540 eV", "whole_molecule": {"shortest_distances_Å": {"its H to an inhibitor's C": 2.73}, "height_of_its_Ru_above_the_undisturbed_layer's_highest_heavy_atom_Å": 2.5, "bader_charge_of_the_bound_molecule_e": 0.01, "binding_energy_eV": {"r²SCAN+rVV10": -0.59, "rev-vdW-DF2": -0.49, "optB88-vdW": -0.75, "spread": "0.26 eV (44%)"}, "vibrations": "estimated", "desorption": {"log10_rate_constant_per_second": {"r²SCAN+rVV10": [12.5, "at once", "at once"], "rev-vdW-DF2": ["at once", "at once", "at once"], "optB88-vdW": [10.6, 12.1, 13.1]}}}}}, "precursor_on_a_layer_with_one_molecule_missing": {"W(110)": {"note": "These take the layer as given, though r²SCAN+rVV10 doesn't show it to stay at 150 or 250 or 350 °C.", "cell": "1.48 nm², with 210 atoms in the slab and its layer, 2×2 k-points and a cutoff of 540 eV", "whole_molecule": {"shortest_distances_Å": {"its H to an inhibitor's H": 2.21}, "height_of_its_Ru_above_the_undisturbed_layer's_highest_heavy_atom_Å": 2.8, "bader_charge_of_the_bound_molecule_e": 0.01, "binding_energy_eV": {"r²SCAN+rVV10": -0.57, "rev-vdW-DF2": -0.5, "optB88-vdW": -0.76, "spread": "0.26 eV (46%)"}, "vibrations": "estimated", "desorption": {"log10_rate_constant_per_second": {"r²SCAN+rVV10": [12.7, "at once", "at once"], "rev-vdW-DF2": ["at once", "at once", "at once"], "optB88-vdW": [10.5, 12.0, 13.0]}}}, "fastest_reaction_by_r²SCAN+rVV10_at_250_C": {"equation": "Ru(EtCp)₂ → C₁₄H₁₇Ru* + H*, by C–H scission", "doubts": ["Some of these results are doubtful; see the notes after them."], "sort": "scission of one of its C–H bonds", "lengths_at_its_top_Å": {"C–H, parting": 1.66}, "reaction_energy_eV": {"r²SCAN+rVV10": 0.85, "rev-vdW-DF2": 1.33, "optB88-vdW": 0.95, "spread": "0.48 eV (56%)"}, "vibrations": "estimated", "log10_prefactor_per_second_at_250_C": 11.7, "notes_on_the_results": {"doubts": ["By r²SCAN+rVV10 at 250 °C its H could return within a second, so its rate holds only if that H is carried off.", "Its saddle wasn't followed down to the reactants and the products.", "The search met a form of the layer that lies 0.16 eV below the one that it was given, and its energies count from that."]}}, "notes_on_the_results": {"doubts": ["The search met a form of the layer that lies 0.16 eV below the one that it was given, and its energies count from that."]}}, "SiOCH": "The cell holds one molecule, so this is the clean surface."}, "comparison": {"about": "These are calculated steps on ideal slabs, and no forecast of whether or where a film grows, even where the methods agree. A rule that we built on such steps called 22 of 50 published cases of selective deposition rightly (44%), where always saying “no selectivity” gets 25. What follows comes from the same states as the rates above. The precursor's uptake is how often an empty site gains it for at least a second. Where the bound molecule stays that long, every collision is assumed to count, less any that a calculated saddle before that state turns back. Otherwise it's the collisions times the chance of its likeliest reaction that leaves its central atom there. It has a range where a product can fall back or carry that atom off, or where the whole molecule, if it ignored its neighbours, would fill most sites but leaves within a second, as the further step that uses that state up takes a second or no time. Where r²SCAN+rVV10 has a by-product leave within that second, its calculated exit is the further step, and gives no range. By our own criterion the inhibitor stays where a lone molecule takes the layer's form within 100 s at 100 Pa, and then can't return to the gas within a second. A form that loses an H to a metal, or an acidic one to a bare metallic nitride's N or a metal's adsorbed O (whose hop to the metal is assumed), stays instead unless it's over 0.2 eV uphill in free energy, with that H adsorbed or gone as H₂ at 0.1 Pa, and always where we lack the H's energy. The layer is then taken to be complete, unless heat removes one of its molecules, or takes one over the top of a scission on a metal (other than a β hydrogen's), within a second, which may only thin it, and the precursor then has no rate. Nor has it where a form that wouldn't last crosses such a top, or loses one of two fragments other than H, sooner than it returns to the gas. Otherwise, where no form stays the surface is taken to be clean, though a few molecules may still break there, and where only another form does, whose layer wasn't calculated, the precursor has no rate. A layer is full by our own cut-off on what a further molecule gains, and a missing molecule's site is as it was before the inhibitor came. Further bonds, cross-links and reactions of a molecule's leftover ligands are left out, and only a few sorts of loss were searched. A form that has given off a by-product is assumed not to return, though on a hydroxylated oxide it might, by taking a neighbouring OH's proton.", "the_inhibitor's_fate": {"W(110)": {"note": "These leave out a possible way of decomposing, which wasn't searched.", "r²SCAN+rVV10": ["thins or decomposes", "thins or decomposes", "thins or decomposes"], "rev-vdW-DF2": ["thins or decomposes", "thins or decomposes", "thins or decomposes"], "optB88-vdW": ["thins or decomposes", "thins or decomposes", "thins or decomposes"]}, "SiOCH": {"note": "These leave out its decomposition, which has no calculated rate.", "r²SCAN+rVV10": ["stays", "stays", "stays"], "rev-vdW-DF2": ["stays", "stays", "stays"], "optB88-vdW": ["stays", "stays", "stays"], "HSE06-D3(BJ)": ["stays", "stays", "stays"], "ωB97M-V": ["stays", "stays", "stays"]}}, "log10_of_the_precursor's_uptake_on_W(110)_over_that_on_SiOCH": {"without the inhibitor": {"r²SCAN+rVV10": ["18.8 to 22.8", 18.6, 15.6], "rev-vdW-DF2": ["19.1 to 22.0", 17.8, 15.0], "optB88-vdW": ["14.4 to 18.1", 14.7, 12.4], "spread": [4.7, 3.9, 3.2]}}, "at_250_C": {"without the inhibitor": "By r²SCAN+rVV10, on W(110) the precursor binds by 4.4 eV and stays, and is assumed to be taken up at every collision, which is an upper limit, as any barrier on its way in is left out. On W(110) its bound state already has a bond far longer than in the gas, and so is partly reacted. On SiOCH the precursor is taken up by reacting (O–H* + Ru(EtCp)₂ → O–Ru(EtCp)* + EtCpH), at under 10^-10 s⁻¹. On SiOCH part of that reaction's way has no calculated top, so the rate may be too high. Its calculated uptake is at least tenfold faster on W(110) by all 3 methods."}}, "run_times": {"about": "Measured hours of all the calculations that this pair draws on, most of which other records share. A card is a GPU.", "programs": ["dft", "dft", "PET-MAD-S 1.6.0", "simple-dftd3 1.7"], "r²SCAN+rVV10": {"core_hours": 1606.24, "card_hours": 0.04}, "rev-vdW-DF2": {"core_hours": 195.95}, "optB88-vdW": {"core_hours": 191.21}, "HSE06-D3(BJ)": {"core_hours": 1.66, "card_hours": 0.18}, "ωB97M-V": {"core_hours": 2.73, "card_hours": 0.38}, "searches, and other runs": {"core_hours": 953.76, "card_hours": 0.23}}}